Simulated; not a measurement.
{"formula": "HoB2C2", "space_group": "P4/mbm", "property": "plasma frequency and Fermi velocity", "method": {"name": "r²SCAN", "program": "Our DFT code and BoltzTraP2 26.3.1", "known_error": "In our tests on 28 metals, its plasma frequencies missed the measured ones by 13% in the median and were mostly too high, most of all in the magnets Fe and FeSn, at 1.7 and 2.6 times the measured."}, "notes": ["BoltzTraP2 interpolated the bands from 210 irreducible k-points. The sums over the Fermi surface are at 300 K, without spin–orbit coupling. The plasma frequency is Drude's, unscreened. All electrons are taken to have one mean free path λ, which isn't calculated. Correlations that make electrons heavier are left out.", "The remaining notes are on the crystal's structure and ground state.", "Ho is calculated as trivalent, with its 4f electrons held in the core, so their moment and levels are left out. Its PAW file is pslibrary's, regenerated with an added f projector that was set by agreement with VASP."], "values": {"plasma_frequency_eV": 5.28, "rms_fermi_velocity_1e5_m_per_s": 7.83, "resistivity_times_mean_free_path_1e-16_ohm_m2": 15.0, "lowest_plasma_frequency_eV": 5.2, "highest_plasma_frequency_eV": 5.32, "resistivity_times_mean_free_path_along_best_axis_1e-16_ohm_m2": 13.9, "resistivity_times_mean_free_path_along_worst_axis_1e-16_ohm_m2": 15.5}, "structure": {"cell": {"a": 5.324, "c": 3.531}, "sites": [["Ho", "2a", 0, 0, 0], ["B", "4h", 0.1362, 0.6362, 0.5], ["C", "4h", 0.3377, 0.8377, 0.5]], "relaxed_in": "r²SCAN", "starting_structure": "a measured one from the Crystallography Open Database"}, "ground_state": {"method": "r²SCAN", "program": "our DFT code", "energy_above_hull_meV_per_atom": 0, "magnetic_order_without_4f_moments": "none"}, "notes_on_the_results": {"notes": ["The plasma frequency is 5.32 eV in the ab plane and 5.20 along c, with a root mean square of 5.28.", "The resistivity times λ is 15.5 × 10⁻¹⁶ Ω m² in the ab plane and 13.9 along c, with a harmonic mean of 15.0."]}, "run_times": {"this_property": ["Our DFT code, r²SCAN single point with band energies (10 atoms, 432 k-points, bands at 80 k-points): 8 s on 4 vCPUs (AMD EPYC).", "Our DFT code, r²SCAN single point with band energies, 2 runs (10 atoms, 432 k-points): 6 s (bands at 320 k-points) and 8 s (bands at 210 k-points) on 16 vCPUs (AMD EPYC).", "BoltzTraP2, band interpolation and Boltzmann transport, 2 runs (10 atoms, 2 bands): 7 s (210 irreducible k-points) and 9 s (80 irreducible k-points) on 4 vCPUs (AMD EPYC).", "Together these used 5.3 vCPU-minutes."]}}